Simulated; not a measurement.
{"formula": "ZrTiCo2", "space_group": "Fm-3m", "property": "magnetic ground state among collinear orders", "method": {"name": "r²SCAN", "program": "dft", "known_error": "On metals of V to Ni other than oxides and halides in our tests, it told rightly whether a magnet has a net moment or is an antiferromagnet in 82 of 96, made strong magnets' net moments 14% too large on average, and gave moments to 13 of 22 that have no magnetic order. Its competing phases and elements may have used any of our builds. Put on one zero, their energies agreed within 0.13 meV per atom in nine of ten, but about one magnetic run in fifty ended in another state."}, "notes": ["The moments are spins alone, and a site's is that within a sphere whose radius is about 0.4 of its atom's shortest bond.", "The polarisation is averaged over about 0.1 eV.", "Moments that are too large can reverse the polarisation's sign, as they do in iron.", "r²SCAN puts the magnetic metals Cr, Fe and Co too low in energy beside many of their compounds, so one that has been made can seem unstable, most of all where that element is among its competing phases.", "In our tests r²SCAN made most magnetic metals' net moments too large, a few by over half. A weak moment can be several times too large, and even a large one may not be real."], "caution": "Some of these results are doubtful; see the notes after them.", "structure": {"cell": {"a": 6.213}, "sites": [["Zr", "4a", 0, 0, 0], ["Ti", "4b", 0.5, 0.5, 0.5], ["Co", "8c", 0.25, 0.25, 0.25]], "relaxed_in": "r²SCAN", "starting_structure": "a calculated one from the Alexandria database"}, "values": {"magnetic_order": "ferromagnetic", "kind_of_order_is_decided_in_this_method": true, "net_moment_μB_per_formula_unit": 1.85, "magnetisation_T": 0.36, "site_moments_μB": {"Zr": -0.19, "Ti": -0.35, "Co": 1.47}, "spin_polarisation_at_fermi_level_percent": 54, "list_of_orders": [{"order": "parallel spins", "energy_meV_per_magnetic_atom": 0}, {"order": "spins opposed in 1/6 of the Co–Co pairs at 3.11 Å", "energy_meV_per_magnetic_atom": 26}, {"order": "spins opposed in 1/3 of the Co–Co pairs at 3.11 Å", "energy_meV_per_magnetic_atom": 83}, {"order": "spins opposed in 2/3 of the Co–Co pairs at 3.11 Å", "energy_meV_per_magnetic_atom": 116}, {"order": "spins opposed in all of the Co–Co pairs at 3.11 Å", "energy_meV_per_magnetic_atom": 149}]}, "ground_state": {"method": "r²SCAN", "program": "dft", "energy_above_hull_meV_per_atom": 40}, "notes_on_the_results": {"notes": ["By their coarse meshes of k-points, the list's energies can be several meV off.", "The opposed moments on Ti are too small to count in the order's name, and over 0.5 μB they would make it ferrimagnetic.", "This is the lowest state found from nine collinear starts. The list's distances and energies, per Co, are from rougher runs with fewer k-points, on the structure relaxed from parallel spins. With the two compared states relaxed and with the full k-points, the best other state lies 22 meV per Co higher. The best other state turns over less often than the simplest orders do, as with two layers up and two down, or unevenly, as with one spin in four. Against parallel spins, the lowest of the simplest lies at +82 meV per Co with the full k-points. The list leaves out further states, from +119 up."]}}